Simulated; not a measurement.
{"formula": "Ca3CdSe4", "space_group": "P4/mmm", "property": "orbital make-up of the electronic states", "method": {"name": "r²SCAN+rVV10, with Löwdin's projections of the states", "program": "our DFT code", "known_error": "In our tests on 61 crystals, our DFT code and VASP agreed within 0.05 eV on a centre and 1 point on a share nine times in ten, but another choice of orbitals often changes a share by 10 to 60% of itself, and typically moves a centre by 0.1 eV, or by 0.3 for an early metal's d and 0.7 for a metal's p."}, "notes": ["Our DFT code projects the states on free atoms' orbitals, made orthogonal by Löwdin's method, and our own script averages over energy, so counts and shares are approximate.", "A shell's centre is the mean energy of the middle 80% of its filled states, over all its element's atoms, and its marks are the means around their 10% and 90% points. Its count includes its share of the bonds, so a formally empty shell has one too.", "In our tests against measurement (in arXiv:1505.05245 and arXiv:2007.11150), r²SCAN put the d states of Zn and Cd 1.6 to 3.2 eV too high.", "Energies are from the valence-band top, and states are counted down to −17 eV. A shell may have gaps between its marks, so its centre is a mean and needn't be a level. Weight in a distant band can pull a mark far out, and the centre too.", "The shares of the highest filled and the lowest empty state are means over any states that are degenerate with them. Those within 0.3 eV can differ, since a flatter band nearby can outweigh that state.", "The empty d shell of Ca is projected on for the shares, and not for the counts.", "The d shell of Ca is wide enough to take in part of the neighbours' states, so its weight in the filled states can be too high.", "These states are calculated without spin–orbit coupling, which would split Se 4p.", "The remaining notes are on the crystal's structure and ground state.", "The gap in r²SCAN+rVV10 is typically 20 to 30% too narrow, by our tests."], "caution": "Some of these results are doubtful; see the notes after them.", "values": {"filled_shells": {"Cd 4d": {"electrons_per_atom": 10.0, "centre_eV": -7.94, "lower_mark_eV": -8.1, "upper_mark_eV": -7.8}, "Se 4p": {"electrons_per_atom": 5.4, "centre_eV": -1.75, "lower_mark_eV": -3.2, "upper_mark_eV": -0.7}}, "shares_within_0.3_eV_of_the_valence_band_top_percent": {"Se 4p": 92, "Ca 3d": 3, "Cd 4d": 3, "the rest": 2}, "shares_within_0.3_eV_of_the_conduction_band_bottom_percent": {"Se 4p": 21, "Ca 3d": 8, "the rest": 71}, "shares_of_the_highest_filled_state_percent": {"Se 4p": 92, "Cd 4d": 4, "Ca 3d": 3, "the rest": 1}, "shares_of_the_lowest_empty_state_percent": {"Se 4p": 13, "Ca 3d": 5, "the rest": 82}}, "structure": {"cell": {"a": 4.138, "c": 11.686}, "sites": [["Ca", "1a", 0, 0, 0], ["Ca", "2h", 0.5, 0.5, 0.2538], ["Cd", "1b", 0, 0, 0.5], ["Se", "1c", 0.5, 0.5, 0], ["Se", "1d", 0.5, 0.5, 0.5], ["Se", "2g", 0, 0, 0.255]], "relaxed_in": "r²SCAN+rVV10", "starting_structure": "a calculated one from the Alexandria database"}, "ground_state": {"method": "r²SCAN+rVV10", "program": "our DFT code", "energy_above_hull_meV_per_atom": 33, "magnetic_order": "none"}, "notes_on_the_results": {"notes": ["The rest of the states lies in shells that aren't named, such as most elements' outer s, or in no orbital, as between the atoms. At the conduction-band bottom it is so large that the named shells are a poor description. Most metals' empty p shells aren't projected on, so their neighbours' counts and shares take in part of that weight."]}, "run_times": {"this_property": ["Our DFT code, r²SCAN+rVV10 single point with density of states, 2 runs (8 atoms, 108 k-points, 980-point k-mesh for the density of states): 13 to 23 s each on 16 vCPUs (Intel Xeon).", "Of these, the runs added for the analysis of the shells (methods run: r²SCAN+rVV10) used 3.5 vCPU-minutes.", "Of these, the runs added for the analysis of the band edges (methods run: r²SCAN+rVV10) used 6.1 vCPU-minutes.", "A calculation may also rest on runs that weren't added for it."]}}